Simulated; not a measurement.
{"formula": "Ag3Zn2Ga", "space_group": "Cmcm", "property": "relaxed structure and formation energy", "method": {"name": "r²SCAN", "program": "dft", "known_error": "On alloys and other crystals with few anions or none in our tests, it missed measured formation enthalpies by 0.05 eV per atom and volumes by 1.5% on average. Its competing phases and elements may have used any of our builds. Put on one zero, their energies agreed within 0.13 meV per atom in nine of ten, but about one magnetic run in fifty ended in another state."}, "notes": ["A learned potential took the relaxation's first steps, and DFT finished it. No distortion of lower symmetry was looked for, except any that an order of spins or orbitals brings, so the crystal may be unstable against one.", "The hull is built from a list of measured and predicted phases of these elements, in the same method. Most of those were relaxed by a learned potential and then loosely by DFT, which in a few left the potential's cell as it was.", "In our tests the cohesive energies of 22 transition metals missed by 0.4 eV per atom on average, and a compound carries its elements' errors in proportion.", "The states at the Fermi level are averaged over about 0.1 eV.", "A label such as Ag1 counts that element's sites, in the structure's order.", "The formation energy is relative to fcc Ag, hcp Zn and α-Ga.", "Our list of phases has no other structure of this formula, so none was compared."], "structure": {"cell": {"a": 5.66, "b": 13.851, "c": 5.027}, "sites": [["Ag", "4c", 0, 0.1369, 0.25], ["Ag", "8g", 0.2496, 0.3187, 0.25], ["Zn", "8e", 0.2591, 0, 0], ["Ga", "4c", 0, 0.6471, 0.25]], "relaxed_in": "r²SCAN", "before_relaxation": {"source": "a calculated one from the Alexandria database", "space_group": "Cmcm", "cell": {"a": 5.878, "b": 13.925, "c": 5.029}, "sites": [["Ag", "4c", 0, 0.1386, 0.25], ["Ag", "8g", 0.2489, 0.3187, 0.25], ["Zn", "8e", 0.2584, 0, 0], ["Ga", "4c", 0, 0.6487, 0.25]]}}, "values": {"formation_energy_eV_per_atom": 0.054, "energy_above_hull_meV_per_atom": 94, "cohesive_energy_eV_per_atom": 2.34, "band_gap_eV": 0.0, "states_at_fermi_level_per_eV_per_atom": 0.25, "unenhanced_sommerfeld_coefficient_mJ_per_K2_per_mol_of_atoms": 0.59, "density_g_per_cm3": 8.83, "volume_Å3_per_atom": 16.42, "magnetic_order": "none", "dimensions_of_bonding": 3, "is_polar": false, "nearest_neighbours_Å": {"Zn–Zn": 2.51, "Ag–Zn": 2.71, "Zn–Ga": 2.75, "Ag–Ga": 2.77}, "neighbours": {"Ag1": "4 Zn at 2.71 Å, 2 Ga at 2.83 Å and 6 Ag (2 at 2.89 and 4 at 2.95 Å)", "Ag2": "3 Ga (1 at 2.77 and 2 at 2.92 Å), 2 Zn at 2.81 Å and 7 Ag at 2.83 to 3.15 Å", "Zn": "4 Zn (2 at 2.51, 1 at 2.73 and 1 at 2.93 Å), 4 Ag (2 at 2.71 and 2 at 2.81 Å) and 2 Ga at 2.75 Å", "Ga": "4 Zn at 2.75 Å and 8 Ag (2 at 2.77, 2 at 2.83 and 4 at 2.92 Å)"}, "lowest_mixture_of_other_formulas": [{"formula": "Ag6Zn7", "space_group": "R-3m", "share_of_atoms": 0.492, "formation_energy_eV_per_atom": -0.052, "structure_is_from": "Alexandria"}, {"formula": "Ag4ZnGa", "space_group": "Pnma", "share_of_atoms": 0.409, "formation_energy_eV_per_atom": -0.036, "structure_is_from": "Alexandria"}, {"formula": "Ga", "share_of_atoms": 0.099}], "energy_above_that_mixture_meV_per_atom": 94}, "notes_on_the_results": {"notes": ["No lower state came from starting with parallel spins.", "Its electrons could fill whole bands, but these overlap the next by at least 1.17 eV."]}, "run_times": {"relaxation_and_ground_state": ["The learned potential PET-MAD, first guess at the structure, which DFT may not use (12 atoms): 8 s on 4 vCPUs (AMD EPYC).", "r²SCAN single point, 5 runs (12 atoms): from 10 s (160 k-points, light settings) to 35 s (448 k-points) on 4 vCPUs (Intel Xeon), summing to 1.8 min.", "r²SCAN relaxation, 2 runs (12 atoms): 16 s (448 k-points, 6 steps) and 20 s (200 k-points, 8 steps) on 16 vCPUs (Intel Xeon).", "r²SCAN single point with band energies (12 atoms, 216 k-points, bands at 196 k-points): 21 s on 16 vCPUs (Intel Xeon).", "Together these used 23 vCPU-minutes."]}}